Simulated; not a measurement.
{"formula": "Ca3ScSe4", "space_group": "Cmmm", "property": "orbital make-up of the electronic states", "method": {"name": "r²SCAN, with Löwdin's projections of the states", "program": "our DFT code", "known_error": "In our tests on 61 crystals, our DFT code and VASP agreed within 0.05 eV on a centre and 1 point on a share nine times in ten, but another choice of orbitals often changes a share by 10 to 60% of itself, and typically moves a centre by 0.1 eV, or by 0.3 for an early metal's d and 0.7 for a metal's p."}, "notes": ["Our DFT code projects the states on free atoms' orbitals, made orthogonal by Löwdin's method, and our own script averages over energy, so counts and shares are approximate.", "A shell's centre is the mean energy of the middle 80% of its filled states, over all its element's atoms, and its marks are the means around their 10% and 90% points. Its count includes its share of the bonds, so a formally empty shell has one too.", "Energies are from the Fermi level, and states are counted down to −17 eV. A shell may have gaps between its marks, so its centre is a mean and needn't be a level. Weight in a distant band can pull a mark far out, and the centre too.", "Densities of states are of both spins, and are converged to about 5%, except beside narrow peaks and in dips. Those at the Fermi level are averaged over about 0.1 eV, so beside a steep edge they take in its tail.", "The rest of the states lies in shells that aren't named, such as most elements' outer s, or in no orbital, as between the atoms. Most metals' empty p shells aren't projected on, so their neighbours' counts and shares take in part of that weight.", "The empty d shell of Ca is projected on for the shares, and not for the counts.", "The d shells of Ca and Sc are wide enough to take in part of the neighbours' states, so their weight in the filled states and at the Fermi level can be too high.", "These states are calculated without spin–orbit coupling, which would split Se 4p."], "caution": "The crystal's structure or ground state is in some doubt; see the notes after the results.", "values": {"filled_shells": {"Sc 3d": {"electrons_per_atom": 1.8, "centre_eV": -3.19, "lower_mark_eV": null, "upper_mark_eV": -0.1}, "Se 4p": {"electrons_per_atom": 5.2, "centre_eV": -4.44, "lower_mark_eV": -5.6, "upper_mark_eV": -3.5}}, "states_at_the_fermi_level_per_eV_per_atom": 0.31, "mean_states_per_eV_per_atom_in_ranges_from_the_fermi_level": {"−1.5 to 0 eV": 0.083, "−0.3 to 0 eV": 0.26, "0 to 0.3 eV": 0.42, "0 to 1.5 eV": 0.63}, "shares_at_the_fermi_level_percent": {"Sc 3d": 61, "Ca 3d": 27, "Se 4p": 5, "the rest": 6}, "states_at_the_fermi_level_per_eV_per_atom_of_its_element": {"Ca 3d": 0.23, "Sc 3d": 1.52, "Se 4p": 0.034}}, "structure": {"cell": {"a": 8.23, "b": 11.589, "c": 4.082}, "sites": [["Ca", "2a", 0, 0, 0], ["Ca", "4f", 0.25, 0.25, 0.5], ["Sc", "2b", 0.5, 0, 0], ["Se", "4h", 0.263, 0, 0.5], ["Se", "4i", 0, 0.2576, 0]], "relaxed_in": "r²SCAN", "starting_structure": "a calculated one from the Alexandria database"}, "ground_state": {"method": "r²SCAN", "program": "our DFT code", "energy_above_hull_meV_per_atom": 49, "magnetic_order": "ferromagnetic", "kind_of_order_is_decided_in_this_method": false}, "notes_on_the_results": {"notes": ["Part of Sc 3d lies far down, among the s bands, which pull its lower mark down to −8.4 eV, so that isn't given as a value.", "Within 1.5 eV of the Fermi level the density of states, per eV and atom and averaged over about 0.1 eV, is highest (1.11) at the upper end of that range. Unaveraged, it is under 0.002, as in a gap or a very light band, from about −2.69 to −0.84 eV.", "The remaining notes are on the crystal's structure and ground state.", "The magnetic order is undecided, since the lowest states are too close to rank with confidence. DFT often gives a metal weak moments that the real one lacks, so this one's may not be real."]}, "run_times": {"this_property": ["Our DFT code, r²SCAN single point with density of states, 6 runs (8 atoms, 1,600-point k-mesh for the density of states, spin-polarised): from 35 s (324 k-points) to 90 s (832 k-points) on 16 vCPUs (AMD EPYC), summing to 6.7 min.", "Of these, the runs added for the analysis of the shells (methods run: r²SCAN) used 48 vCPU-minutes.", "Of these, the runs added for the analysis of the Fermi level (methods run: r²SCAN) used 58 vCPU-minutes.", "A calculation may also rest on runs that weren't added for it."]}}